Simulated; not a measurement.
{"film": "amorphous In–Ga–Zn oxide (In:Ga:Zn = 4:2:3)", "defect": "an oxygen vacancy", "method": "Plane-wave PAW DFT in VASP 6.6.1, with the potentials In_d, Ga_d_GW, Zn, O and H, at 450 eV, in a periodic amorphous cell of about 72 metal atoms, made self-consistent at the one k-point (¼, ¼, ¼). Each run begins with a rough one in PBEsol, which in a charged cell gives a BRMIX warning, as it starts from neutral atoms. Every run is a single point at a structure that r²SCAN relaxed in our DFT code, in a cell that a learned potential had quenched. A defect's structure is a minimum from a search about one site. It needn't be the lowest there, nor its charge the stable one. The cell has one defect for about 100 O, and a uniform background cancels any charge. Its O are matched to the perfect film's by the least movement, which also names any vacant site, and a distance from the defect is from the nearest of that site and its H. r²SCAN and LAK are meta-GGAs, and HSE06 is a screened hybrid. A shift is a core electron's binding energy, as XPS sees it, less its element's mean in the perfect cell. An initial-state shift has no hole, and is that of the depth of r²SCAN's 1s level, for the metals too. A shift with the hole comes from the cost in total energy of taking an electron from one atom's O 1s, In 3d, Ga 2p or Zn 2p shell and out of the cell, while the valence electrons relax, without spin, and the atoms and the other core electrons are held. That cost less the 1s level's depth is set against its mean over eight O, or two atoms of that metal, drawn at random from the perfect cell, and the difference is added to the initial-state shift. A defect's cell is aligned with the perfect one on the levels of the half of the atoms that lie furthest from the defect. The atoms described are any hydroxyl's O, the nearest metal to any H on metal and, where electrons are trapped, the nearby metal or pair of metals whose spheres gain most s electrons in r²SCAN. Beside an H, those must also match the metals that hold the electrons in our DFT code. If that leaves no O or no metal, the most changed one is added, which is that within 4 Å whose 1s level the defect moves most, up or down. In, Ga and Zn count as bonded to O within 2.65, 2.35 and 2.5 Å, and to H within 2.45, 2.2 and 2.25, and H to O within 1.3.", "film's_making": "The film is modelled by 6 cubic, periodic and stoichiometric cells of 168 atoms, with no surface and no hydrogen of their own. A learned potential cooled each from a melt, at 10 K/ps from 1,900 to 700 K, at no pressure. 2 more of this film's cells were dropped for beginning to crystallise. r²SCAN relaxed the cells to zero pressure, though a cube keeps a shear stress of about 1 GPa, and aged them: it put a vacancy (neutral, and +2) or a proton at each O, or a hydride beside each metal atom, relaxed, undid that and relaxed again, and kept any form that was over 0.04 eV lower with no O–O or metal–metal bond. A wider search can still find lower ones. A sputtered or ALD film isn't made so, and its structure may differ.", "known_errors": "An initial-state shift can have the wrong sign beside a defect: in our first 450 or so defects, r²SCAN's hole added 0.4 to 1.0 eV at a hydroxyl, and took 0.3 to 1.0 eV from a metal with trapped electrons, 0.2 ± 0.1 from a hydride's metal and 0.1 ± 0.2 from an O beside a vacancy. Beside a charged defect that was alone, with no free carriers, the shifts would be roughly 0.2 eV higher for each positive charge and lower for each negative one, which can be 100% of them, and that isn't added. The few drawn atoms leave the zero of the shifts with a hole unsure by about 0.04 eV, or 8% of a shift of 0.5 eV. In five defects' cells, a cutoff of 600 eV or four k-points moved r²SCAN's shifts by at most 0.01 eV, or 2% of their mean size. Between gases, such shifts were within about 5% of those of PySCF with all electrons, though each metal had only two or three gases. No larger cell was tried, and no second code has repeated a film.", "lab_check": "Against hydroxyls' measured O 1s shifts in eight crystalline hydroxides and oxyhydroxides, r²SCAN's were 14% (0.16 eV) off on average, mostly too small, which passes our bar of 25%. LAK's and HSE06's were 12% off. In amorphous InGaZnO₄, ZnGa₂O₄ and ZnAl₂O₄, seven separations of O 1s from a metal's line, less the same in that metal's own oxide, were 92% (0.23 eV) off in r²SCAN, which misses that bar, though the sources themselves scatter by 0.1 to 0.3 eV. The shifts of metal–metal bonds in GaSe and InSe had the right sign and were 33% too small, but are too few for a test. No shift at a vacancy or a hydride was checked.", "series": "XPS shifts: oxygen vacancies in amorphous In–Ga–Zn oxide (In:Ga:Zn = 4:2:3)", "cell": {"name": "cell 5, site 72", "atoms_with_no_defect": "In32 Ga16 Zn24 O96", "side_Å": 12.91, "film's_density_g/cm³": 6.04}, "charge": "0", "metals_about_the_vacant_site_in_the_perfect_film": "In3", "atoms_within_4_Å_of_the_defect_or_described_below,_by_their_numbers_in_this_cell,_xyz_in_Å": "the vacant site: 0.00 0.00 0.00; In 1: -0.18 -1.09 0.99; In 12: 2.05 -0.09 -0.40; In 11: -0.66 2.35 -0.35; O 83: 1.42 2.00 -0.74; O 111: -1.71 -2.06 -0.13; O 138: -2.08 1.17 -1.33; O 100: -0.60 0.25 2.77; Zn 62: -2.35 -0.71 -1.44; O 116: 1.79 0.05 -2.61; O 120: 2.66 0.84 1.50; O 115: -0.05 2.85 1.63; O 124: 1.18 -2.00 2.36; Zn 67: -0.57 -2.90 -1.54; In 18: 1.17 1.55 2.74; O 130: -1.09 -1.46 -2.84; O 122: 3.10 -1.88 0.08; Ga 36: 0.35 -0.64 -3.58; In 4: 1.29 2.18 -2.84", "about_this_form": ["In r²SCAN this form's highest filled level lies 0.3 to 0.7 eV under the conduction edge. "], "atoms": [{"line": "O 1s of atom 83", "is": "the most changed O within 4 Å", "neighbours_(and_how_many_O_each_metal_has)": "In at 2.10 Å (5 O), In at 2.15 Å (5 O), In at 2.21 Å (5 O), In at 2.52 Å (6 O)", "from_the_defect_Å": 2.56, "in_the_perfect_film": "In at 2.09 Å (5 O), In at 2.21 Å (6 O), In at 2.27 Å (6 O), In at 2.28 Å (6 O)", "moved_from_there_Å": 0.28, "initial-state_shift_in_r²SCAN_eV": -0.35, "of_which_the_change_from_the_perfect_film_eV": 0.37, "shift_with_the_hole_eV": {"r²SCAN": -0.73, "LAK": -0.75, "HSE06": -0.74}}, {"line": "In 3d of atom 1", "is": "a metal with a share of the trapped electrons", "neighbours": "O at 2.13, 2.13 and 2.26 Å; nearest metal In at 2.81 Å", "from_the_defect_Å": 1.49, "in_the_perfect_film": "O at 2.07, 2.08, 2.09, 2.22 and 2.30 Å; nearest metal In at 2.92 Å", "moved_from_there_Å": 0.68, "s_electrons_gained_in_r²SCAN": 0.18, "initial-state_shift_in_r²SCAN_eV": 0.63, "of_which_the_change_from_the_perfect_film_eV": 0.23, "shift_with_the_hole_eV": {"r²SCAN": 0.03, "LAK": 0.01, "HSE06": 0.03}}, {"line": "In 3d of atom 12", "is": "a metal with a share of the trapped electrons", "neighbours": "O at 2.12, 2.20, 2.21, 2.23 and 2.29 Å; nearest metal In at 2.81 Å", "from_the_defect_Å": 2.09, "in_the_perfect_film": "O at 2.10, 2.10, 2.17, 2.21, 2.21 and 2.32 Å; nearest metal In at 2.93 Å", "moved_from_there_Å": 0.06, "s_electrons_gained_in_r²SCAN": 0.06, "initial-state_shift_in_r²SCAN_eV": 0.01, "of_which_the_change_from_the_perfect_film_eV": 0.44, "shift_with_the_hole_eV": {"r²SCAN": -0.46, "LAK": -0.52, "HSE06": -0.52}}], "other_atoms_within_4_Å": {"columns": "the atom (and its neighbours), its distance from the defect in Å, its initial-state shift in r²SCAN, and the change in that from the perfect film, in eV", "rows": ["In 11 (5 O, was 6 O) 2.47 0.26 0.17", "O 111 (InZn3) 2.68 0.45 -0.07", "O 138 (In2Zn, was In2Zn2) 2.73 0.07 0.15", "O 100 (In4) 2.84 0.43 0.07", "Zn 62 (4 O) 2.85 -0.02 0.09", "O 116 (In2GaZn) 3.16 0.36 0.07", "O 120 (In3) 3.17 -0.48 0.00", "O 115 (In2Ga) 3.29 0.11 -0.01", "O 124 (In3) 3.31 -0.32 -0.14", "Zn 67 (4 O) 3.33 0.31 0.05", "In 18 (5 O) 3.36 0.15 -0.03", "O 130 (GaZn3) 3.37 0.05 0.05", "O 122 (In2Ga) 3.63 -0.14 -0.12", "Ga 36 (4 O) 3.65 0.18 0.07", "In 4 (5 O) 3.80 0.24 0.10"]}, "initial-state_shifts_in_r²SCAN_of_the_cell's_95_O": {"mean_change_from_the_perfect_film_of_the_10_within_4_Å_eV": 0.04, "greatest_eV": {"here": 1.4, "at_the_same_sites_in_the_perfect_film": 1.41}, "number_over_+0.8_eV": {"here": 3, "at_the_same_sites_in_the_perfect_film": 3}}, "mean_seconds_for_one_hole_on_16_vCPUs,_with_the_last_two_starting_from_r²SCAN's_orbitals": {"the start in PBEsol": 231, "r²SCAN": 375, "LAK": 488, "HSE06": 2557}, "run_times": ["r²SCAN ground state, with core levels and field gradients, in VASP, 2 runs (167 to 168 atoms): 657 to 808 s each on 16 vCPUs (AMD EPYC).", "single points with a core hole in r²SCAN, then LAK, then HSE06, in VASP, 3 runs (167 atoms): 3,098 to 3,929 s each on 16 vCPUs (AMD EPYC, Intel Xeon).", "LAK ground state, with core levels and field gradients, in VASP (167 atoms): 777 s on 16 vCPUs (Intel Xeon).", "HSE06 ground state, with core levels and field gradients, in VASP (167 atoms): 3,664 s on 16 vCPUs (AMD EPYC)."]}